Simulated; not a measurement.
{"material": "Pm-3m Pd₃Sn(100) on I4₁/amd YSi₂(001)", "family": "joints between two conductors", "design": {"substrate": "YSi2", "film": "Pd3Sn", "fit": 1}, "method": "One abrupt interface between two stoichiometric slabs in vacuum, at 0 K, with the film strained to the substrate. Indices are on the axes of each space group's standard setting. Each crystal was relaxed beforehand in r²SCAN+rVV10 in VASP. The learned potential PET-MAD ranked its faces and endings, and with D3 chose the arrangement, and but for magnetic metals and some other magnets set the film's thinning and inner displacements and each slab's far face, which DFT holds as they are. r²SCAN+rVV10 in our DFT code (PAW, 480 eV, dipole correction) relaxed up to 6 Å on each side of the interface, and the same atoms of each slab alone, for up to three pairs of endings. The values are those of the pair with the highest work of separation less the cost of its two cuts, which is the potential's less what the bare slabs gain in DFT.", "check_against_measurements": {"summary": "The works were compared with published values for 30 pairs. The 6 pairs of solid elements, whose values rest on estimated surface energies, were 0.27 J/m² off (root mean square), but the 24 of a metal on a carbide, nitride or boride, mostly measured as liquid drops and then raised by 28% (the median by which the solid metals' calculated surface energies exceed their liquids' measured surface tensions), were 1.3 J/m² too high on average, and their differences hardly beat predicting none (1.15 against 1.26 J/m²). The work functions of 41 faces, nearly all of elements, were 0.31 eV off, and 0.11 eV too low on average. Works between other compounds, and the distance, are unchecked. About a fifth of the library was added after this comparison: most of its magnets, ordered alloys and semimetals, every crystal of over 24 atoms, and those with Pr, Nd or a noble gas.", "properties": {"work of separation": {"bar": "missed, with an error in a change of 1.18 J/m², against a bar of 0.45 and 1.44 for predicting no change", "least_change_taken_as_resolved": "1.45 J/m²"}, "contact potential": {"bar": "missed, with an error in a change of 0.41 eV, against a bar of 0.30 and 0.82 for predicting no change", "least_change_taken_as_resolved": "0.45 eV"}}}, "warnings": ["Nothing tests how far the two crystals would react in time, or whether this interface could be grown. Other faces, endings or oxygen contents can give very different values."], "substrate": {"formula": "YSi2", "space_group": "I4_1/amd", "lattice_lengths_A": [3.953, 3.953, 14.593], "face": "(001)", "cells_in_the_ending": 1, "outer_planes_before_relaxing": "Si, Y at 1.2 Å, Si at 2.4 Å", "on_the_relaxed_bare_face": "each element's outermost atom lies at a depth of 0.0 Å for Si and 1.1 Å for Y", "bare_work_function_eV": 4.48}, "film": {"formula": "Pd3Sn", "space_group": "Pm-3m", "lattice_lengths_A": [3.993, 3.993, 3.993], "face": "(100)", "cells_in_the_ending": 1, "outer_planes_before_relaxing": "Pd₂, PdSn at 2.0 Å", "on_the_relaxed_bare_face": "each element's outermost atom lies at a depth of 0.0 Å for Pd and 1.9 Å for Sn", "note": "The lattice lengths are the unstrained crystal's, and the bare levels the strained film's.", "bare_work_function_eV": 4.99}, "fit": "1 cell of Pd₃Sn(100) on 1 of YSi₂(001), with [001] along [010], in 15.6 Å² and 24 atoms; the film is strained by −1.0% and −1.0% in the plane and +1.2% along its normal", "values": {"work_of_separation_J_per_m2": 4.85, "shortest_distance_across_A": 2.35, "contact_potential_eV": 0.51}, "standard_errors": {}, "definitions": {"work_of_separation_J_per_m2": "The energy to part the interface into two relaxed slabs, with the film still strained.", "shortest_distance_across_A": "The shortest distance between an atom of the substrate and one of the film.", "contact_potential_eV": "The film's work function less the substrate's, on the bare faces that join."}, "search": ["the learned potential PET-MAD, with D3's dispersion, relaxed 32 placings of 2 pairs of endings, and has a work of separation of 4.91 J/m² for this one", "YSi₂ ends, before relaxing and in one cell of its face, in Si, Y at 1.2 Å, Si at 2.4 Å", "Pd₃Sn ends, before relaxing and in one cell of its face, in Pd₂, PdSn at 2.0 Å"], "other_endings": [], "bonding": "shortest distance across 2.35 Å (Pd–Si, the film's atom first); contacts within 1.17 times their covalent radii and 0.7 Å of both atoms' shortest: Pd–Si 25.6 per nm² at 2.35–2.36 Å", "structure": {"cell_A": [[3.953, 0.0, 0.0], [0.0, 3.953, 0.0], [0.0, 0.0, 38.4]], "symbols": "Si Y Si Si Y Si Si Y Si Si Y Si Pd Sn Pd Pd Pd Sn Pd Pd Pd Sn Pd Pd", "substrate_atoms": 12, "positions_from_the_learned_potential_A": [[1.98, 3.95, 7.03], [0.0, 1.97, 8.13], [1.98, 3.95, 9.32], [1.98, 1.97, 10.57], [3.95, 3.95, 11.76], [1.98, 1.98, 12.88], [0.0, 1.98, 14.13], [1.98, 3.95, 15.26], [0.01, 1.97, 16.46], [3.95, 3.95, 17.67], [1.98, 1.97, 18.77], [0.0, 3.95, 19.98], [0.01, 0.0, 31.37], [1.98, 1.97, 31.33], [0.01, 1.98, 29.38], [1.98, 3.95, 29.38], [0.0, 3.95, 27.37], [1.98, 1.97, 27.33], [0.0, 1.98, 25.35], [1.98, 3.95, 25.35], [0.0, 0.0, 23.34], [1.98, 1.98, 23.34], [3.95, 1.98, 21.28], [1.98, 3.95, 21.28]], "relaxed_positions_A": [[1.98, 3.95, 7.03], [0.0, 1.97, 8.13], [1.98, 3.95, 9.32], [1.98, 1.97, 10.57], [3.95, 3.95, 11.76], [1.98, 1.98, 12.88], [0.0, 1.98, 14.13], [1.98, 3.95, 15.36], [0.0, 1.98, 16.52], [3.95, 3.95, 17.82], [1.98, 1.98, 18.82], [0.0, 3.95, 20.16], [0.0, 0.0, 31.55], [1.98, 1.98, 31.51], [0.01, 1.98, 29.56], [1.98, 3.95, 29.56], [0.0, 3.95, 27.54], [1.98, 1.98, 27.51], [0.0, 1.98, 25.53], [1.98, 3.95, 25.53], [0.0, -0.0, 23.52], [1.98, 1.98, 23.53], [3.95, 1.98, 21.46], [1.98, 3.95, 21.43]], "largest_force_eV_per_A": 0.019}, "run_times": ["structure search with the learned potential PET-MAD and D3 (24 atoms): 83 s on 16 vCPUs (AMD EPYC).", "r²SCAN+rVV10 relaxation of a slab in our DFT code, 3 runs (12 to 24 atoms): 23 to 72 s each on 16 vCPUs (Intel Xeon).", "r²SCAN+rVV10 single point of a slab in our DFT code, 3 runs (12 to 24 atoms): 12 to 62 s each on 16 vCPUs (AMD EPYC, Intel Xeon)."]}